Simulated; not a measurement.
{"formula": "Mg2SiO4", "space_group": "Cmc2_1", "property": "point defect", "of": {"defect": "Si on Mg's site", "site": ["Mg", "4a", 0, 0.3613, 0.169]}, "method": {"name": "r²SCAN supercell at one k-point, searched from several starting structures in PBEsol, relaxed in VASP, given its energies by single points in our DFT code, corrected for its size, and set against HSE06's band edges", "program": "VASP 6.6.1 for the supercells' structures, with our DFT code for their energies, our DFT code for the band edges and the permittivity, and pydefect 0.10.1 for the correction", "known_error": "This sort of defect wasn't checked systematically, but donors' levels deeper than 0.1 eV were 0.4 eV from measured ones on average, and anion vacancies' 0.6 eV; formation energies were 0.5 eV off for Schottky and Frenkel pairs, nearly all in halides, and a like calculation of neutral oxygen vacancies was 0.8 eV off. All those tests but the oxygen vacancies' had VASP's energies for the supercells, and not our DFT code's. The cells weren't relaxed again in our DFT code, which would usually change the energies only slightly. A capture's relaxation and emission peak are more sensitive to that."}, "notes": ["Charges from +2 to 0 were calculated, in a supercell of 112 atoms whose images lie 10.9 Å apart. There, at one mean-value k-point, away from Γ, VASP relaxed twelve defect structures with PBEsol, and then, with r²SCAN, the best at each charge that the defect held. A relaxation stops, often at its first step in the second functional, once it is predicted to gain under 4 meV more in the first or 8 meV in the second, and that gain is counted. One that runs out of steps may have up to 50 meV left. The size correction (after Kumagai and Oba) uses a static permittivity of 10.6 to 18.4 by axis. Of two sites it is on the one that is lowest at a charge of +2, by 1.08 eV in PBEsol. Its other charges were started only there, and on another site its levels may differ.", "The remaining notes are on the crystal's structure and ground state.", "The gap in r²SCAN is typically 20 to 30% too narrow, by our tests."], "caution": "Some of these results are doubtful; see the notes after them.", "structure": {"cell": {"a": 2.765, "b": 9.376, "c": 9.366}, "sites": [["Mg", "4a", 0, 0.1091, 0], ["Mg", "4a", 0, 0.3613, 0.169], ["Si", "4a", 0, 0.373, 0.8143], ["O", "4a", 0, 0.0061, 0.253], ["O", "4a", 0, 0.2477, 0.361], ["O", "4a", 0, 0.2946, 0.642], ["O", "4a", 0, 0.4548, 0.9776]], "relaxed_in": "r²SCAN", "starting_structure": "a calculated one from the Materials Project"}, "values": {"host_band_gap_eV": 6.74, "stable_charges": [2, 0], "further_charges_may_be_stable": true, "transition_levels": [{"charges": "+2/0", "above_valence_band_eV": 5.41, "below_conduction_band_eV": 1.34}], "formation_energy_with_fermi_level_at_valence_band_top_eV": {"+2": -6.3, "+1": -0.41, "0": 4.51}, "formation_energy_with_fermi_level_in_mid_gap_eV": 0.44, "growth_for_these_energies": {"favours_the_defect": "most", "chemical_potentials_from_elements_at_0_K_eV": {"Si": 0.0, "Mg": -1.35}, "in_equilibrium_with": ["the phases into which the crystal would decompose, in its place", "elemental Si", "solid Mg₁₄Si₅O₂₄", "solid MgSiO₃ from the Materials Project"]}, "opposite_growth": {"chemical_potentials_from_elements_at_0_K_eV": {"Si": -7.13, "Mg": -4.92}, "in_equilibrium_with": ["the phases into which the crystal would decompose, in its place", "O₂ gas at 1000 K and 1 bar", "solid Mg₁₄Si₅O₂₄", "solid MgSiO₃ from the Materials Project"], "adds_to_formation_energy_eV": 3.56}, "capture_of_a_carrier": {"charge_before": 0, "captures": "hole", "zero_phonon_line_eV": 4.92, "relaxation_energy_eV": 2.11, "mean_phonon_energy_meV": 66, "huang_rhys_factor": null, "classical_barrier_to_nonradiative_capture_eV": null, "emission_peak_if_radiative_eV": 2.8, "emission_width_at_300_K_eV": 0.95}}, "ground_state": {"method": "r²SCAN", "program": "our DFT code", "energy_above_hull_meV_per_atom": 208, "magnetic_order": "none"}, "notes_on_the_results": {"notes": ["Aligned by the mean electrostatic potential, HSE06's valence-band top lies 0.91 eV below r²SCAN's, and its conduction-band bottom 0.12 eV above r²SCAN's, whose gap is 5.71 eV with the supercell's settings. Unless it is said below, a deep level stays put while those edges move, so its depth changes by that edge's shift.", "The formation energies and levels are from single points in our DFT code with r²SCAN, at the same k-point, on the structures that VASP relaxed: the perfect cell's and the defect's at charges of +2, +1 and 0. The elements' energies are our DFT code's too, as the chemical potentials are. The structures, the spins, the orbitals that decide which states count and the relaxation that follows a capture are VASP's. So are r²SCAN's own gap and band edges above, and the energy by which the perfect crystal traps a carrier, which therefore compares only roughly with the energies here.", "The level (+2/0) takes more than one electron at once (negative U), and there the charge +1 lies 0.49 eV higher.", "At a charge of +2, it has 6 O at 1.80 to 1.92 Å, where Mg had 6 O at 2.00 to 2.09 Å. At a charge of 0, it has 3 O at 1.77 to 1.87 Å, where Mg had 6 O at 2.00 to 2.09 Å (of which 3 O are now 2.56 to 2.58 Å away), and lies 0.4 Å off the site.", "Lower forms of this crystal don't count as competing phases. So where a listed phase is only such a form with defects in it, as judged by its atoms' distances to their neighbours, its energy is raised by this crystal's height above that form. These energies put the crystal 180 meV per atom above its competing phases of other formulas, so it is taken as level with them, which narrows the chemical potentials' range or fixes them.", "At a charge of 0 the defect can capture a hole from the valence-band top, which frees 4.92 eV. The atoms then move, by 3.7 amu^½ Å in mass-weighted distance, and give 2.11 eV to phonons, so the emission peaks at 2.80 eV. Of that relaxation, 0.51 eV is the correction for the cell's size, mostly for the ions' polarisation beyond it. The motion and its forces are only those within the cell. By the forces that set off that motion, the phonons' mean energy is 66 meV. That makes the band 0.88 eV wide at half its height in the cold, and 0.95 eV at 300 K. The classical barrier to capture and the Huang–Rhys factor are too sensitive to the small forces that were left on the initial structure to be given. Any error in HSE06's gap passes into these energies. This capture is at the level (+1/0), 4.92 eV above the valence-band top and 1.83 eV below the conduction-band bottom. That isn't among the levels above, since the state at a charge of +1 misses being stable by 0.49 eV where it comes nearest. In that state, with one unpaired electron and 50% of the atoms' spin on one Si, it has 4 O at 1.70 to 2.11 Å, where Mg had 6 O at 2.00 to 2.09 Å (of which 2 O are now 2.48 Å away), and lies 0.3 Å off the site. Stiff modes rule the phonons' mean energy, so a Huang–Rhys factor made from it would be a lower bound. The hole is taken from its band's edge, though by this method it first traps itself in this crystal, by 0.96 eV, which would lower the zero-phonon line by as much. In our tests in GaN, this method's emission peaks were 0.15 to 0.9 eV too low.", "No run was made at a negative charge, since the search stops where PBEsol shows no level of the defect's own for more electrons, so such a state isn't ruled out.", "O₂ is taken as no richer than at 1000 K and 1 bar, and all else is at 0 K. With the Fermi level less than 3.15 eV above the valence-band top its energy is below zero, so it would form until it had pushed the Fermi level back. No growth is in equilibrium with so unstable a crystal. Its own atoms' chemical potentials are on average 0.18 eV higher than those that are used, and one element's may be many times that, which would shift the formation energies, but not the levels.", "Only the nearest neighbours are listed, so longer bonds may be left out. HSE06 often makes so wide a gap too narrow, by a few tenths of an eV or, in the widest, by over 2 eV, so levels may lie further from one edge or both than is given, and one just inside the true gap may be missed. The edges' error also passes into the formation energies of charged states, and of those with a shallow or localised carrier.", "The remaining notes are on the crystal's structure and ground state.", "The crystal lies 208 meV per atom above another structure of this formula, a measured one (COD 9014297) in space group Pnma."]}, "run_times": {"this_property": ["Our DFT code, r²SCAN single point (14 atoms, 80 k-points): 11 s on 4 vCPUs (AMD EPYC).", "Our DFT code, HSE06 single point with band energies (14 atoms, 40 k-points, bands at 1 k-point): 22 s on 16 vCPUs (AMD EPYC).", "Our DFT code, r²SCAN single point with band energies (14 atoms, 225 k-points, bands at 4 k-points): 17 s on 4 vCPUs (AMD EPYC).", "Our DFT code, r²SCAN DFPT Γ-point phonons, permittivity and Born charges with their ground state (14 atoms, 80 k-points, further k-points of its own for the field's response): 29 s on 16 vCPUs (AMD EPYC).", "pydefect, finite-size charge corrections, 11 runs: 2 to 3 s each on 4 vCPUs (AMD EPYC), summing to 27 s.", "Our DFT code, r²SCAN single point, 4 runs (112 atoms, 1 k-point): from 24 s (charged cell) to 2.5 min (spin-polarised, charged cell) on 4 vCPUs (Intel Xeon), summing to 5.3 min.", "Its runs, timed or not, include those on the perfect crystal, and any on an element, but not those behind its hull of competing phases."]}}